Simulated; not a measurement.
{"title": "HF breaking the Si–O back bond of (*O)₃SiBr, with H₂O as the proton's relay, on α-cristobalite SiO₂(101) with 4.9 single silanols per nm²", "sort": "cleavage of a back bond", "process": "chemical etching, by neutral molecules or atoms in a vacuum, with no ions, light or solvent", "equation": "(*O)₃SiBr + HF(g) + H₂O(g) → (*O)₂SiBrF + *OH + H₂O(g)", "notation": "A star marks an atom that is bound to the rest of the solid, a dot a dangling bond, and (g) one molecule or atom in the gas.", "surface": "α-cristobalite SiO₂(101) with 4.9 single silanols per nm². On the reacting Si atom, Br took the place of OH.", "molecules": ["HF, hydrogen fluoride", "H₂O, water"], "series": [{"series": "A molecule breaks one of a surface atom's bonds (the etchant: HF; the surface: α-cristobalite SiO₂(101) with 4.9 single silanols per nm²; the site: 1; the bond: to *O (a back bond); the atom's end groups: Br; the atom's bonds to the solid: 3)", "what_changes": "the proton's relay", "here": "H₂O"}, {"series": "A molecule breaks one of a surface atom's bonds (the etchant: HF; the proton's relay: H₂O; the surface: α-cristobalite SiO₂(101) with 4.9 single silanols per nm²; the site: 1; the bond: to *O (a back bond); the atom's bonds to the solid: 3)", "what_changes": "the atom's end groups", "here": "Br"}, {"series": "A molecule breaks one of a surface atom's bonds (the etchant: HF; the proton's relay: H₂O; the atom's end groups: Br; the atom's bonds to the solid: 3; the kind of bond: one to the solid)", "what_changes": "the surface and its site", "here": "α-cristobalite SiO₂(101) with 4.9 single silanols per nm²; site 1; (*O)₃SiBr; bond to *O (a back bond)"}], "method": {"slab": "The slab was cut from the bulk crystal, with two sheets of tetrahedra. Its lowest layers are held at the bulk's places, and their cut bonds are capped with H. Its top was annealed with the learned potential PET-MAD-S 1.6, and r²SCAN+rVV10 then chose among several forms. For this record DFT relaxed all but the 40 held atoms of the slab's 111 (Si₃₂H₁₅O₆₃Br), in a periodic cell of 12.86 by 12.86 Å at 99° (1.63 nm²) that is 25 Å high. The cell's sides and the held atoms' places were set beforehand, with our DFT code, another plane-wave PAW code.", "dft": "Plane-wave PAW DFT in VASP 6.6.1, with a cutoff of 500 eV, the Γ point alone, Gaussian smearing of 0.01 eV and a dipole correction. Each gas is one molecule in a box, at the same cutoff. The PAW datasets are VASP's Br_GW, F_GW_new, H_GW, O_GW_new and Si, whose projectors are applied in real space on slabs. Structures were converged on r²SCAN+rVV10's own forces, to 0.03 eV/Å unless a doubt says otherwise, by our optimiser, in which a learned potential only chooses the next point. Each energy is then a single point from a fresh start, with its total moment held at a whole number. Where a closed shell on a slab had orbitals that polarise easily, or a narrow gap, a start with opposed moments was tried too, and a triplet if that won, if the gap was narrow or, in r²SCAN+rVV10, if one atom had filled and empty levels close together. A molecule with a small gap was tried at other total moments. Other methods began from r²SCAN+rVV10's moments, and on a slab kept an open shell's total. The lowest state is given, and that search can miss a lower one. The values in HSE06-D3(BJ), rev-vdW-DF2 and RPBE are such single points on r²SCAN+rVV10's structures, and not those methods' own minima or saddles. RPBE has no dispersion term, so can put a state that dispersion binds, as it does a large adsorbed molecule, far too high. Short launches in RPBE start each run, seed its spins, and print the charges of r²SCAN+rVV10's orbitals, which they then hold still. Their energies and forces, of which VASP can warn, aren't used. HSE06's exact exchange is on VASP's coarser grid (PRECFOCK = Fast), which by an estimate puts about 1% of such cases off by 0.02 to 0.05 eV, or over 10% of a small value.", "search": "Paths were searched with the potential PET-MAD (PET-MAD-S 1.6, learned from r²SCAN without spin), with D3(BJ) added. From 3 choices of reacting atoms it relaxed 170 poses with the bonds half made, tried to climb from 22 of them to saddles, and drove the bonds from 16 other starts, and found 11 paths, repeats included. 4 of the lowest paths were then tried in DFT. The record gives one that runs downhill from the gas if there is one, and otherwise the lowest, preferring those without side reactions. Each saddle has a negative curvature in DFT, and was followed down on both sides. A lower path, or another reaction altogether, may exist. Any barrier between the gas and the path's start wasn't searched for in DFT. Beside those counts, a second search from 39 new starts, with another learned potential, offered DFT one further path. The lowest product was also sought by a second search, from new starts. Adsorbed forms were then sought again, by 236 relaxations on PET-MAD, this time also keeping those in which a proton passes to a base. DFT relaxed none of the new forms.", "clusters": "A value “on a cluster” is the slab's in HSE06-D3(BJ), plus the named method's less HSE06-D3(BJ)'s on H8BrFO4Si2, which is cut from each structure around the reacting atoms, with H on its 5 cut bonds. A gas is its own cluster. Those runs are PySCF's, all-electron and scalar-relativistic (X2C), with density fitting and no counterpoise correction. The functionals are in x2c-TZVPPall with added diffuse functions, and the VV10 and rVV10 terms are evaluated on densities that were converged without them. CCSD(T) is on restricted Hartree–Fock orbitals in x2c-TZVPPall, with a frozen core, and without the empty natural orbitals that MP2 and HSE06 hardly fill. MP2 adds those orbitals and the step to x2c-QZVPPall with diffuse functions, without extrapolating. Whatever the cluster leaves out, such as most of a molecule's binding by dispersion, stays the hybrid's. As a test of the cut, the change from r²SCAN+rVV10 to HSE06-D3(BJ) in the barrier differs by 0.08 eV between cluster and slab, or 5% of that value. In six steps of deposition, ωB97M-V's values on a cluster lay a mean 0.07 eV (6%) from its values on the whole slab in our DFT code, mostly binding more, and 0.19 eV (25%) for one adsorption.", "zero_point_terms": "They are harmonic, from the vibrations of 11 atoms at and around the reacting bonds, with all the others held. DFT's are from central differences of 0.03 Å, which soften the turning of an X–H, so that a free H₂'s or HF's reads up to about 200i cm⁻¹. "}, "known_errors": ["Where 17 saddles from the same search were set against experiments, mostly for small molecules on silicon and metals, r²SCAN+rVV10's energy from the gas was off by 0.38 eV on average (70% of their mean size), and too low in 16. Against seven measured activation energies of eliminations from silanes, halodisilanes and germanes in the gas, r²SCAN+rVV10 with zero-point terms was off by 0.18 eV on average (8%), and missed our mark on the changes between like reactions (0.28 eV off, or about 100% of their mean size). On those molecules ωB97M-V (7%) and CCSD(T) (5%) met our marks. The highest step of one atom's removal didn't predict the measured activation energies of eight whole etches of Si and SiO₂, and missed our mark. Three of those, all by halogens or their atoms, had a stage for which no path to a stable product was found, and the other five were off by 0.8 eV on average (about 80%). These checks, and any counts of repeated searches, are from calculations in our DFT code, another code. The quickest 26 of 28 steps that were searched afresh in both codes had the same sort of outcome, though in one a search found only a part of the path. Their r²SCAN+rVV10 barriers and other energies differed by a mean 0.018 eV (under 2%), and by at most 0.05 eV but for two reaction energies (0.13 and 0.28 eV), whose searches probably found different products. The other 2 weren't compared.", "In a random 44 steps with a whole barrier, a harder search from another seed moved that by a mean 0.04 eV (3%), and lowered no highest saddle by over 0.05 eV, but in two it found only a barrier 0.3 or 0.5 eV (5 or 48%) higher. Of eight with a partial or stray path, it lowered one by 1.05 eV (75% of those barriers' mean). Of 11 with no barrier, it gave a saddle in one. ", "Energies are electronic ones, extrapolated to no smearing, with no zero-point, thermal or entropy terms and no spin–orbit coupling. They hold for this slab and coverage, and the slab's size wasn't varied for this case.", "A lower adsorbed form may still lie nearby. "], "reacting_bonds": {"mechanism_searched": "The reacting Si atom gains F, and the O atom from which it parts gains H. The proton goes by way of H₂O, which takes it and gives up one of its own.", "site_and_mechanism": "by a relay", "bonds_to_form": ["Si81–F112", "O114–H113", "O85–H115"], "bonds_to_break": ["F112–H113", "O114–H115", "Si81–O85"]}, "outcome": "Two saddles were found on the path. The step's largest rise is from the adsorbed complex to the products apart.", "values": [{"quantity": "barrier", "definition": "The energy of saddle 1 less that of the adsorbed complex. It's the path's largest rise from a minimum to a later saddle. The path itself starts 0.16 eV above the latter, and no barrier between those two was calculated. Each method takes its own largest such value, among the sound states that it calculated, so in rev-vdW-DF2 and RPBE it's from the adsorbed complex to saddle 2.", "eV": {"r²SCAN+rVV10": 1.44, "CCSD(T) on a cluster": 1.61, "HSE06-D3(BJ)": 1.54, "rev-vdW-DF2": 1.5, "RPBE": 1.79, "ωB97M-V on a cluster": 1.49}, "agreement": "The slab's 3 methods with dispersion span 0.10 eV, or 7% of r²SCAN+rVV10's value.", "zero_point_term_to_add_eV": {"r²SCAN+rVV10": -0.02}}, {"quantity": "saddle's energy from the gas", "definition": "The energy of saddle 1 less that of the reactants apart. It's negative where the saddle lies below the gas's level. Each method takes its own largest such value, among the sound states that it calculated, so in rev-vdW-DF2 and RPBE it's from the reactants apart to saddle 2.", "eV": {"r²SCAN+rVV10": 0.04, "CCSD(T) on a cluster": 0.42, "HSE06-D3(BJ)": 0.23, "rev-vdW-DF2": 0.2, "RPBE": 1.03, "ωB97M-V on a cluster": 0.25}, "agreement": "The slab's 3 methods with dispersion agree on the sign, and span 0.19 eV. RPBE, without dispersion, has the same sign as r²SCAN+rVV10.", "zero_point_term_to_add_eV": {"r²SCAN+rVV10": 0.16}}, {"quantity": "reverse barrier", "definition": "The energy of saddle 1 less that of intermediate 1. It's the largest such rise on the way back from the path's end.", "eV": {"r²SCAN+rVV10": 0.36, "CCSD(T) on a cluster": 0.46, "HSE06-D3(BJ)": 0.38, "rev-vdW-DF2": 0.31, "RPBE": 0.26, "ωB97M-V on a cluster": 0.42}, "agreement": "The slab's 3 methods with dispersion span 0.07 eV, or 19% of r²SCAN+rVV10's value.", "zero_point_term_to_add_eV": {"r²SCAN+rVV10": -0.06}}, {"quantity": "largest rise", "definition": "Each method's own largest rise from one state to a later one, between the reactants and the products, among the states that it calculated. In r²SCAN+rVV10 it's from the adsorbed complex to the products apart. In r²SCAN+rVV10 its surface after the step lies 1.03 eV above the lowest product found, so a better way to the gas may need up to that much less.", "eV": {"r²SCAN+rVV10": 1.98, "CCSD(T) on a cluster": 1.92, "HSE06-D3(BJ)": 2.02, "rev-vdW-DF2": 2.03, "RPBE": 2.03, "ωB97M-V on a cluster": 1.95}, "agreement": "The slab's 3 methods with dispersion span 0.05 eV, or 3% of r²SCAN+rVV10's value.", "zero_point_term_to_add_eV": {"r²SCAN+rVV10": -0.07}}, {"quantity": "adsorption energy", "definition": "The energy of the adsorbed complex less that of the reactants apart. It's negative where the gas binds, before it reacts. Only places near the reacting sites were searched.", "eV": {"r²SCAN+rVV10": -1.4, "CCSD(T) on a cluster": -1.19, "HSE06-D3(BJ)": -1.31, "rev-vdW-DF2": -1.31, "RPBE": -0.76, "ωB97M-V on a cluster": -1.25}, "agreement": "The slab's 3 methods with dispersion agree on the sign, and span 0.09 eV, or 6% of r²SCAN+rVV10's value. RPBE, without dispersion, has the same sign as r²SCAN+rVV10.", "zero_point_term_to_add_eV": {"r²SCAN+rVV10": 0.18}}, {"quantity": "reaction energy", "definition": "The energy of the products apart less that of the reactants apart. It's negative where the step releases energy. The surface after was relaxed from this path's end, and may not be in its lowest form.", "eV": {"r²SCAN+rVV10": 0.58, "CCSD(T) on a cluster": 0.74, "HSE06-D3(BJ)": 0.7, "rev-vdW-DF2": 0.73, "RPBE": 1.27, "ωB97M-V on a cluster": 0.7}, "agreement": "The slab's 3 methods with dispersion agree on the sign, and span 0.15 eV, or 26% of r²SCAN+rVV10's value. RPBE, without dispersion, has the same sign as r²SCAN+rVV10.", "zero_point_term_to_add_eV": {"r²SCAN+rVV10": 0.11}}, {"quantity": "reaction energy to the lowest product found", "definition": "The same equation's energy, to the lowest product of a separate search over sites and conformers, which a learned potential proposed and DFT relaxed. No path to that product was calculated. This case's series take this value. Its route or site: by a relay. In it O57 is bonded to H115 and Si53; Si81 is bonded to F112, O85, O78 and Br111; F112 is bonded to Si81; H115 is bonded to O57.", "eV": {"r²SCAN+rVV10": -0.45, "HSE06-D3(BJ)": -0.3, "rev-vdW-DF2": -0.36, "RPBE": 0.0}, "agreement": "The slab's 3 methods with dispersion agree on the sign, and span 0.15 eV, or 33% of r²SCAN+rVV10's value."}, {"quantity": "reaction energy before anything leaves", "definition": "The energy of the path's end less that of the reactants apart.", "eV": {"r²SCAN+rVV10": -0.17, "CCSD(T) on a cluster": 0.06, "HSE06-D3(BJ)": 0.01, "rev-vdW-DF2": 0.03, "RPBE": 0.93, "ωB97M-V on a cluster": 0.01}, "agreement": "The slab's 3 methods with dispersion lie on both sides of zero, and span 0.20 eV, or 118% of r²SCAN+rVV10's value. RPBE, without dispersion, has the opposite sign to r²SCAN+rVV10. CCSD(T) on a cluster has the opposite sign to r²SCAN+rVV10.", "zero_point_term_to_add_eV": {"r²SCAN+rVV10": 0.21}}, {"quantity": "desorption energy of what leaves", "definition": "The energy of the products apart less that of the path's end. It includes the surface's relaxation afterwards, and no barrier to it was searched for. In r²SCAN+rVV10 its surface after the step lies 1.03 eV above the lowest product found, so a better way to the gas may need up to that much less.", "eV": {"r²SCAN+rVV10": 0.75, "CCSD(T) on a cluster": 0.68, "HSE06-D3(BJ)": 0.69, "rev-vdW-DF2": 0.7, "RPBE": 0.34, "ωB97M-V on a cluster": 0.69}, "agreement": "The slab's 3 methods with dispersion agree on the sign, and span 0.06 eV, or 8% of r²SCAN+rVV10's value. RPBE, without dispersion, has the same sign as r²SCAN+rVV10.", "zero_point_term_to_add_eV": {"r²SCAN+rVV10": -0.1}}], "rate_constants": {"about": "log₁₀ of rates in s⁻¹ over one saddle at one site, by harmonic transition-state theory. Each takes its method's energies, and r²SCAN+rVV10's quantum vibrations of the atoms that the zero-point terms cover, with those under 50 cm⁻¹ raised to that. The spread is that of the methods with dispersion. It isn't the whole error, since tunnelling, other paths, anharmonic motion and the other atoms' entropy are left out. None is given where a barrier is too low for the theory, or from a molecule that the method binds by under 3kT. They haven't been checked against measurements, and aren't rates of growth or etching.", "tables": [{"of": "From the adsorbed complex over saddle 1. The molecule can desorb instead, so this doesn't rank gases by how readily they react. The products lie above this saddle, so the whole step can be far slower. In rev-vdW-DF2 and RPBE another of the path's rises is larger, so there the step can be slower than this.", "rates": [{"celsius": 25, "log10_per_second": {"r²SCAN+rVV10": -11.8, "CCSD(T) on a cluster": -14.6, "HSE06-D3(BJ)": -13.6, "rev-vdW-DF2": -11.6, "RPBE": -15.1, "ωB97M-V on a cluster": -12.7}, "spread_in_decades": 3.0}, {"celsius": 250, "log10_per_second": {"r²SCAN+rVV10": -1.5, "CCSD(T) on a cluster": -3.1, "HSE06-D3(BJ)": -2.5, "rev-vdW-DF2": -1.4, "RPBE": -3.4, "ωB97M-V on a cluster": -2.0}, "spread_in_decades": 1.7}, {"celsius": 600, "log10_per_second": {"r²SCAN+rVV10": 3.9, "CCSD(T) on a cluster": 3.0, "HSE06-D3(BJ)": 3.3, "rev-vdW-DF2": 4.0, "RPBE": 2.8, "ωB97M-V on a cluster": 3.6}, "spread_in_decades": 1.0}]}, {"of": "Backwards from intermediate 1 over saddle 1. The molecule can desorb instead, so this doesn't rank gases by how readily they react.", "rates": [{"celsius": 25, "log10_per_second": {"r²SCAN+rVV10": 7.8, "CCSD(T) on a cluster": 6.1, "HSE06-D3(BJ)": 7.5, "rev-vdW-DF2": 8.6, "RPBE": 9.4, "ωB97M-V on a cluster": 6.7}, "spread_in_decades": 2.5}, {"celsius": 250, "log10_per_second": {"r²SCAN+rVV10": 10.0, "CCSD(T) on a cluster": 9.0, "HSE06-D3(BJ)": 9.8, "rev-vdW-DF2": 10.5, "RPBE": 10.9, "ωB97M-V on a cluster": 9.4}, "spread_in_decades": 1.5}, {"celsius": 600, "log10_per_second": {"r²SCAN+rVV10": 11.2, "CCSD(T) on a cluster": 10.6, "HSE06-D3(BJ)": 11.1, "rev-vdW-DF2": 11.4, "RPBE": 11.7, "ωB97M-V on a cluster": 10.8}, "spread_in_decades": 0.8}]}]}, "states": {"about": "All of these are r²SCAN+rVV10's, unless a key names another method. An atom's number is its place in the cell, and a bonded neighbour is any atom within about 1.3 times the sum of the covalent radii, which at a saddle can be a mere contact. Energies count from the surface before the step, with any arriving gas far away. An imaginary wavenumber is from DFT's curvature along a direction that the optimiser's model gave, so its size is roughly a lower limit. Stiff vibrations are the harmonic ones above 1300 cm⁻¹, of the atoms around the reacting bonds alone. A slab's gap and edges are those of the whole thin slab at its k-points, surface states and underside included, so they aren't the material's own. Where a molecule has no bound empty level, its LUMO is a state of its box. The dipole is the whole cell's, and is positive where its positive end is on top. Bader's charges are from VASP's smooth valence density, in basins that critic2 found, and in tests lay up to 0.23 e from those of our DFT code (about 6% of Si's, and 10% of H's). ", "in_order": [{"state": "the surface before the step", "is": "a minimum", "lengths_Å": {"Si81–O85": 1.61}, "bonded_neighbours_Å": {"Si81": "O85 1.61, O78 1.61, O57 1.61, Br111 2.21", "O85": "Si81 1.61, Si61 1.62"}, "bader_charges_e": {"Si81": 3.14, "O85": -1.62}, "gap_eV": {"r²SCAN+rVV10": 6.37, "HSE06-D3(BJ)": 7.19}, "band_edges_from_the_vacuum_eV": {"r²SCAN+rVV10": {"highest_filled": -7.97, "lowest_empty": -1.59}, "HSE06-D3(BJ)": {"highest_filled": -8.63, "lowest_empty": -1.44}}, "dipole_e_Å": -0.14, "angles_deg": {"Si81–O85–Si61": 141}}, {"state": "the first arriving gas", "is": "a molecule of HF", "lengths_Å": {"F112–H113": 0.92}, "stiff_vibrations_per_cm": [4055], "bonded_neighbours_Å": {"F112": "H113 0.92", "H113": "F112 0.92"}, "bader_charges_e": {"F112": -0.77, "H113": 0.77}, "homo_lumo_gap_eV": {"r²SCAN+rVV10": 9.72, "HSE06-D3(BJ)": 10.73}}, {"state": "the second arriving gas", "is": "a molecule of H₂O", "lengths_Å": {"O114–H115": 0.96}, "stiff_vibrations_per_cm": [1629, 3778, 3882], "bonded_neighbours_Å": {"O114": "H115 0.96, H116 0.96", "H115": "O114 0.96"}, "bader_charges_e": {"O114": -1.25, "H115": 0.62}, "homo_lumo_gap_eV": {"r²SCAN+rVV10": 7.19, "HSE06-D3(BJ)": 7.95}}, {"state": "the adsorbed complex", "is": "a minimum off the path, the lowest that was found with the gas whole, which may lie at another site", "energy_eV": -1.4, "lengths_Å": {"O114–H113": 1.37, "F112–H113": 1.03, "O114–H115": 0.98, "F112–H103": 1.65, "H115–O100": 1.76}, "stiff_vibrations_per_cm": [1344, 1648, 2246, 3414, 3734], "bonded_neighbours_Å": {"O100": "H104 0.97, Si76 1.64", "H103": "O99 0.98", "F112": "H113 1.03", "H113": "F112 1.03", "O114": "H116 0.97, H115 0.98", "H115": "O114 0.98"}, "bader_charges_e": {"O100": -1.5, "H103": 0.72, "F112": -0.81, "H113": 0.75, "O114": -1.29, "H115": 0.69, "sum over the atoms from the gas": 0.0}, "gap_eV": {"r²SCAN+rVV10": 6.44, "HSE06-D3(BJ)": 7.29}, "dipole_e_Å": -0.25}, {"state": "the path's start", "is": "a minimum", "energy_eV": -1.24, "lengths_Å": {"Si81–F112": 4.76, "O114–H113": 1.46, "O85–H115": 3.41, "F112–H113": 0.99, "O114–H115": 0.98, "Si81–O85": 1.61}}, {"state": "saddle 1", "is": "a saddle", "energy_eV": 0.04, "lengths_Å": {"Si81–F112": 1.78, "O114–H113": 1.03, "O85–H115": 1.41, "F112–H113": 1.49, "O114–H115": 1.08, "Si81–O85": 1.71}, "angles_deg": {"H113–F112–Si81": 110, "O85–Si81–F112": 84, "F112–H113–O114": 145, "H115–O114–H113": 92, "O114–H115–O85": 157, "Si81–O85–H115": 108}, "imaginary_wavenumber_per_cm": 243, "stiff_vibrations_per_cm": [1387, 1535, 1631, 2082, 2833, 3733], "bonded_neighbours_Å": {"Si81": "O78 1.62, O57 1.68, O85 1.71, F112 1.78, Br111 2.36", "O85": "Si61 1.65, Si81 1.71", "F112": "Si81 1.78", "H113": "O114 1.03", "O114": "H116 0.97, H113 1.03, H115 1.08", "H115": "O114 1.08"}, "bader_charges_e": {"Si81": 3.16, "O85": -1.58, "F112": -0.84, "H113": 0.72, "O114": -1.29, "H115": 0.69}, "gap_eV": {"r²SCAN+rVV10": 5.94, "HSE06-D3(BJ)": 6.57}, "dipole_e_Å": 0.34}, {"state": "intermediate 1", "is": "a minimum", "energy_eV": -0.32, "lengths_Å": {"Si81–F112": 1.65, "O114–H113": 0.96, "O85–H115": 1.02, "F112–H113": 2.83, "O114–H115": 1.57, "Si81–O85": 1.83}, "stiff_vibrations_per_cm": [1442, 1630, 2715, 3419, 3800], "bonded_neighbours_Å": {"Si81": "O78 1.62, O57 1.66, O85 1.83, F112 1.65, Br111 2.38", "O85": "H115 1.02, Si61 1.67, Si81 1.83", "F112": "Si81 1.65", "H113": "O114 0.96", "O114": "H113 0.96, H116 0.98", "H115": "O85 1.02"}, "bader_charges_e": {"Si81": 3.16, "O85": -1.55, "F112": -0.85, "H113": 0.66, "O114": -1.31, "H115": 0.71}, "gap_eV": {"r²SCAN+rVV10": 5.64, "HSE06-D3(BJ)": 6.35}, "dipole_e_Å": 0.05}, {"state": "saddle 2", "is": "a saddle", "energy_eV": 0.03, "lengths_Å": {"Si81–F112": 1.6, "O114–H113": 0.96, "O85–H115": 0.97, "F112–H113": 3.48, "O114–H115": 2.05, "Si81–O85": 2.43}, "angles_deg": {"H113–F112–Si81": 145, "O85–Si81–F112": 66, "F112–H113–O114": 84, "H115–O114–H113": 109, "O114–H115–O85": 146, "Si81–O85–H115": 100}, "stiff_vibrations_per_cm": [1657, 3450, 3654, 3820], "bonded_neighbours_Å": {"Si81": "F112 1.60, O78 1.61, O57 1.62, Br111 2.26", "O85": "H115 0.97, Si61 1.62", "F112": "Si81 1.60", "H113": "O114 0.96", "O114": "H113 0.96, H116 0.98", "H115": "O85 0.97"}, "bader_charges_e": {"Si81": 3.13, "O85": -1.49, "F112": -0.85, "H113": 0.65, "O114": -1.31, "H115": 0.69}, "gap_eV": {"r²SCAN+rVV10": 5.68, "HSE06-D3(BJ)": 6.41}, "dipole_e_Å": 0.15}, {"state": "the path's end", "is": "a minimum", "energy_eV": -0.17, "lengths_Å": {"Si81–F112": 1.59, "O114–H113": 0.96, "O85–H115": 0.96, "F112–H113": 5.31, "O114–H115": 3.77, "Si81–O85": 3.51}, "stiff_vibrations_per_cm": [1651, 3418, 3794, 3836], "bonded_neighbours_Å": {"Si81": "F112 1.59, O57 1.60, O78 1.61, Br111 2.21", "O85": "H115 0.96, Si61 1.61", "F112": "Si81 1.59", "H113": "O114 0.96", "O114": "H113 0.96, H116 0.98", "H115": "O85 0.96"}, "bader_charges_e": {"Si81": 3.12, "O85": -1.52, "F112": -0.84, "H113": 0.66, "O114": -1.31, "H115": 0.72}, "gap_eV": {"r²SCAN+rVV10": 6.42, "HSE06-D3(BJ)": 7.25}, "dipole_e_Å": 0.29}, {"state": "the surface after the step", "is": "a minimum", "lengths_Å": {"Si81–F112": 1.59, "O85–H115": 0.96, "Si81–O85": 3.59}, "stiff_vibrations_per_cm": [3775], "bonded_neighbours_Å": {"Si81": "F112 1.59, O57 1.60, O78 1.61, Br111 2.21", "O85": "H115 0.96, Si61 1.62", "F112": "Si81 1.59", "H115": "O85 0.96"}, "bader_charges_e": {"Si81": 3.12, "O85": -1.53, "F112": -0.84, "H115": 0.73}, "gap_eV": {"r²SCAN+rVV10": 6.47, "HSE06-D3(BJ)": 7.3}, "band_edges_from_the_vacuum_eV": {"r²SCAN+rVV10": {"highest_filled": -7.96, "lowest_empty": -1.49}, "HSE06-D3(BJ)": {"highest_filled": -8.67, "lowest_empty": -1.36}}, "dipole_e_Å": 0.07}, {"state": "the leaving gas", "is": "a molecule of H₂O", "lengths_Å": {"O114–H113": 0.96}, "stiff_vibrations_per_cm": [1637, 3779, 3882], "bonded_neighbours_Å": {"H113": "O114 0.96", "O114": "H113 0.96, H116 0.96"}, "bader_charges_e": {"H113": 0.62, "O114": -1.24}, "homo_lumo_gap_eV": {"r²SCAN+rVV10": 7.2, "HSE06-D3(BJ)": 7.95}}]}, "structures": {"about": "Positions in Å of the reacting groups and the atoms that hold them, with the vacuum along +z. The minima and saddles are r²SCAN+rVV10's. The slab is periodic in its plane, so two bonded atoms may be printed a cell apart.", "the path's start": "O57 5.30 11.08 11.68; Si61 7.42 14.04 11.84; O78 3.77 13.09 12.39; Si81 5.12 12.27 12.74; O85 6.40 13.25 12.83; Br111 4.84 11.41 14.77; F112 6.63 15.71 15.67; H113 7.26 14.96 15.52; O114 8.13 13.81 15.31; H115 9.00 14.02 14.90; H116 7.70 13.18 14.72", "saddle 1": "O57 5.37 11.24 11.79; Si61 7.53 13.98 11.76; O78 3.81 13.12 12.37; Si81 5.12 12.39 12.99; O85 6.66 13.11 12.86; Br111 4.82 10.75 14.67; F112 4.94 13.44 14.42; H113 6.17 13.37 15.25; O114 7.20 13.32 15.23; H115 7.21 13.22 14.15; H116 7.49 12.48 15.62", "saddle 2": "O57 5.44 11.26 11.90; Si61 7.52 14.17 11.70; O78 3.60 12.95 12.55; Si81 4.73 11.98 13.16; O85 6.41 13.68 12.77; Br111 3.92 10.27 14.40; F112 5.33 12.62 14.50; H113 7.85 14.63 15.80; O114 7.93 14.96 14.89; H115 6.65 13.91 13.68; H116 8.86 14.79 14.63", "the path's end": "O57 5.00 10.59 11.76; Si61 7.57 14.41 11.76; O78 3.59 12.65 12.47; Si81 4.54 11.48 13.01; O85 6.59 14.32 13.04; Br111 3.71 10.47 14.79; F112 5.86 12.01 13.72; H113 8.78 15.80 16.03; O114 8.82 15.99 15.09; H115 6.47 13.50 13.51; H116 9.43 15.32 14.70"}, "run_times": ["search for the lowest product with the learned potential PET-MAD and D3(BJ), 2 runs (113 to 116 atoms): 586 to 691 s each on 16 vCPUs (AMD EPYC, Intel Xeon).", "search for the step's paths with the learned potential PET-MAD and D3(BJ) (116 atoms): 8,188 s on 16 vCPUs (AMD EPYC).", "starts for a second search with the learned potential PET-MAD and D3(BJ) (116 atoms): 289 s on 8 vCPUs (Intel Xeon).", "searches for saddles and their ends with a learned potential, and not DFT (116 atoms): 197 s on one shared H100.", "single points on a second search's paths with the learned potential PET-MAD and D3(BJ) (116 atoms): 209 s on 4 vCPUs (AMD EPYC).", "first guesses at the step's saddles with the learned potential PET-MAD and D3(BJ) (113 atoms): 417 s on 16 vCPUs (AMD EPYC).", "relaxations with a learned potential, and not DFT (113 atoms): 41 s on one shared H100.", "checks of the proposed structures with the learned potential PET-MAD and D3(BJ) (113 atoms): 25 s on 8 vCPUs (AMD EPYC).", "search for adsorbed complexes with the learned potential PET-MAD and D3(BJ), 2 runs (116 atoms): 683 to 986 s each on 16 vCPUs (AMD EPYC, Intel Xeon).", "single points of a molecule or a capped cluster in HSE06-D3(BJ), ωB97M-V, r²SCAN+rVV10, in a triple-zeta basis, in PySCF, 10 runs (2 to 16 atoms): 9 to 126 s each on 8 vCPUs (AMD EPYC).", "CCSD(T) of a molecule or a capped cluster in a triple-zeta basis, with MP2 in a quadruple-zeta one, in PySCF, 7 runs (11 to 16 atoms): 148 to 806 s each on 16 vCPUs (AMD EPYC, Intel Xeon).", "CCSD(T) of a molecule or a capped cluster in a triple-zeta basis, with MP2 in a quadruple-zeta one, in PySCF, 3 runs (2 to 3 atoms): 6 to 10 s each on 8 vCPUs (AMD EPYC)."]}